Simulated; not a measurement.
{"property": "formation energy and charge levels of a defect in a 2D semiconductor or insulator", "host": "monolayer InSe (GaSe type)", "formula": "InSe", "defect": "Ge on a site of In", "symbol": "Ge_In", "series": ["Atoms on a site of In, in monolayer InSe, with what is put in changing", "Monolayers with Ge on the site of a cation, with the host changing"], "method": "Plane-wave PAW DFT in our DFT code, on a free-standing monolayer that repeats only in its plane, with no symmetry and no vibrations. r²SCAN+rVV10 made 58 rough relaxations in a cell of 36 sites at one k-point, from different sites, remade bonds, random moves and net spins, and from the lowest neutral shapes among 120 relaxations in the learned potential PET-MAD and in another. r²SCAN+rVV10 relaxed the lowest few at each charge in the main cell of 144 sites at Γ, and HSE06, which has no dispersion here, relaxed the lowest few of those, and each charge's shape at the next. r²SCAN+rVV10 also tried HSE06's lowest. rev-vdW-DF2 relaxed only r²SCAN+rVV10's lowest, or failing that HSE06's. Each of these three functionals has its own lattice, which is held. Forces were brought under 0.025 eV/Å. The charges from −2 to +2 were tried. The screened hybrid is a single point on HSE06's structure. It is r²SCAN with a share of exact exchange that follows the sheet's calculated screening, from 14% at short range to 100% at long range. Spin–orbit coupling is only in the values that name it, which are single points with any moment along the normal. Each listed charge's lowest state in the main cell was tested by our DFT code's search for lower electronic states. A charged cell is corrected to a lone defect by our own form of the dielectric-slab correction (after Komsa and others, Phys. Rev. X 4, 031044), with r²SCAN+rVV10's static polarisabilities and the far atoms' potentials.", "lab_check_and_known_error": "This kind missed its lab check for levels, sites and ionisation energies, and passed it for the type of doping. The levels were measured by tunnelling in Mo and W dichalcogenides on substrates, while these sheets are free, and are themselves uncertain by 0.1 to 0.35 eV. With spin–orbit shifts added, HSE06's one-electron levels missed 21 measured depths by 0.30 eV on average (14% of the gap, against a mark of 10%), mostly by being shallower, and ordered 87% of clearly different pairs rightly. Its charge transition levels missed 12 by 0.29 eV (15%), the screened hybrid's by 0.27 (14%), and both ordered only 55% rightly. HSE06 had the measured type of doping in 24 of 26 cases, and the site, shape or spin in 10 of 14, some of them measured on thicker crystals, and two hosts' ionisation energies missed by 3% on average. Before doubtful measurements were set aside those were 25 of 29, 10 of 15 and, for three hosts, 6%. No formation energy was checked against a measurement. In r²SCAN+rVV10, and mostly in Mo and W dichalcogenides, a cell about twice as large moved formation energies and levels by 0.02 eV on average (under 1% of the mean energy or gap), though a shallow carrier's can move by 0.2. In that functional VASP repeated 49 formation energies to 0.02 eV on average (0.7% of their mean size), and 99 levels to under 0.01 eV (0.3% of the gap). In 59 cases from across this kind, a search with three times the starts found an HSE06 state that was over 0.1 eV lower (4% of a typical gap) at 10 of 195 charges, by up to 0.85 eV, though at none in a Mo or W dichalcogenide.", "definitions": "A defect counts as named while its guests stay near their sites and no other atom leaves its own by most of a bond. Other defects of the same atoms, such as swaps, weren't searched in full. Charge transition levels are thermodynamic, between the lowest shapes and spins found at each charge, and include the weakly screened energy of charging a sheet in vacuum. Of the band gaps, only the screened hybrid's and G₀W₀'s have that energy too, so a level just beyond another method's edge (a negative depth) can be inside a free sheet's gap. The screened hybrid's depths can be a few tenths of an eV too large, as its gap is mostly wider than G₀W₀'s and lacks spin–orbit coupling. A substrate or a dielectric would narrow the gap, and make donors and acceptors shallower. A carrier spreads over the cell if its mean weight on the outer half of the atoms is over 60% of that on all. A charge that is only such a carrier isn't counted, and a method that doesn't hold a charge has no value for its levels. A defect that is positive at mid-gap acts as a donor, and one that is negative as an acceptor, while a neutral one may still be a deep trap. There two charges are given where a level lies within 0.1 eV, and a neutral defect's spread carrier counts as given up. The screening length is 2π times the in-plane polarisability. One-electron levels are Kohn–Sham eigenvalues above that method's valence band, aligned by the far atoms with no charge correction. They're among the ten bands on either side of the last filled one, less those that spread over the cell. Without spin or spin–orbit coupling each holds two electrons. HSE06's solid reservoirs have r²SCAN+rVV10's cells, which are scaled to its own minimum unless they hold layers, chains or molecules. In a limit that is rich in one of the host's elements, the monolayer sets the other's, and no further compound is considered. A method in which the monolayer is unstable against its elements has no such limits. Heights count from the bent sheet, and nearest atoms are in Å from the defect's middle, with z along the normal. Moments are Hirshfeld's. A small v is a vacancy.", "notes": ["At the charge +2, r²SCAN+rVV10 didn't hold a further hole at the defect.", "At the charge -2, r²SCAN+rVV10 didn't hold a further electron at the defect."], "host_values": {"lattice_constants_Å": {"HSE06": [4.039], "r²SCAN+rVV10": [4.007], "rev-vdW-DF2": [4.049]}, "bonds_in_HSE06_Å": {"In–Se": [2.65], "In–In": [2.8]}, "band_gap_eV": {"HSE06": 2.27, "screened hybrid": 3.18, "r²SCAN+rVV10": 2.07, "rev-vdW-DF2": 1.46, "r²SCAN+rVV10 with spin–orbit coupling": 2.05, "G₀W₀ from r²SCAN, on HSE06's structure": 3.02}, "valence_band_from_the_vacuum_eV": {"HSE06": -6.43, "screened hybrid": -6.95, "r²SCAN+rVV10": -6.27, "rev-vdW-DF2": -6.16, "r²SCAN+rVV10 with spin–orbit coupling": -6.24}, "static_screening_length_in_r²SCAN+rVV10_Å": 40.1, "carriers_trapped_by_the_perfect_sheet": {"about": "In the same cells and methods, the sheet with no defect was searched for a pair of holes or of electrons that traps itself, from joined atoms and broken bonds, and in HSE06 for a single carrier, from a few distortions. A positive depth means that they are lower trapped than in the band, and a negative one that the state is metastable. No barrier to trapping was calculated, and none of this was checked against a measurement.", "states": [{"carriers": "a hole", "structure_in_HSE06": "No bond is made or broken. The largest moment is 0.09 μB, on Se.", "transition": "(+1/0)", "above_the_valence_band_eV": {"HSE06": -0.24, "screened hybrid": 0.2}}, {"carriers": "two holes", "structure_in_HSE06": "One In lies 1.09 Å outwards from a site of In, with 3 Se at 2.52 Å. One In lies 1.09 Å outwards from a site of In, with 3 Se at 2.52 Å. Those two sites are 2.80 Å apart, one above the other.", "transition": "(+2/0)", "above_the_valence_band_eV": {"HSE06": -0.41, "screened hybrid": -0.05, "r²SCAN+rVV10": -0.74}}]}, "formation_energy_eV_per_formula_unit": {"HSE06": -1.29, "r²SCAN+rVV10": -1.2, "rev-vdW-DF2": -0.89}}, "formation_energy_when_neutral_eV": {"from diamond-structure Ge and solid In (I4/mmm)": {"HSE06": 1.79, "r²SCAN+rVV10": 1.82, "rev-vdW-DF2": 1.27}, "on the two limits": "They are lower bounds, since a guest's own compounds with the host's elements may form first, which can raise them by several eV.", "In-rich, with Ge from diamond-structure Ge": {"HSE06": 1.79, "r²SCAN+rVV10": 1.82, "rev-vdW-DF2": 1.27}, "Se-rich, with Ge from diamond-structure Ge": {"HSE06": 0.5, "r²SCAN+rVV10": 0.62, "rev-vdW-DF2": 0.38}}, "charge_with_the_Fermi_level_at_mid_gap": {"HSE06": "+1", "screened hybrid": "+1", "r²SCAN+rVV10": "+1", "rev-vdW-DF2": "+1"}, "charges_stable_within_the_gap": {"HSE06": [1, 0, -1], "screened hybrid": [1, 0, -1]}, "charge_transition_levels": [{"transition": "(+1/0)", "from_the_vacuum_eV": {"HSE06": -4.76, "screened hybrid": -4.82, "r²SCAN+rVV10": -4.82, "rev-vdW-DF2": -5.13, "r²SCAN+rVV10 with spin–orbit coupling": -4.82}, "above_the_valence_band_eV": {"HSE06": 1.68, "screened hybrid": 2.13, "r²SCAN+rVV10": 1.45, "rev-vdW-DF2": 1.02, "r²SCAN+rVV10 with spin–orbit coupling": 1.42}, "below_the_conduction_band_eV": {"HSE06": 0.59, "screened hybrid": 1.05, "r²SCAN+rVV10": 0.62, "rev-vdW-DF2": 0.44, "r²SCAN+rVV10 with spin–orbit coupling": 0.63}}, {"transition": "(0/-1)", "from_the_vacuum_eV": {"HSE06": -4.32, "screened hybrid": -4.35, "r²SCAN+rVV10": -4.34, "rev-vdW-DF2": -4.5, "r²SCAN+rVV10 with spin–orbit coupling": -4.33}, "above_the_valence_band_eV": {"HSE06": 2.12, "screened hybrid": 2.59, "r²SCAN+rVV10": 1.93, "rev-vdW-DF2": 1.66, "r²SCAN+rVV10 with spin–orbit coupling": 1.91}, "below_the_conduction_band_eV": {"HSE06": 0.15, "screened hybrid": 0.59, "r²SCAN+rVV10": 0.14, "rev-vdW-DF2": -0.2, "r²SCAN+rVV10 with spin–orbit coupling": 0.14}}], "agreement_of_the_methods": "HSE06, r²SCAN+rVV10 and rev-vdW-DF2 agree on the sign of the formation energy from the elements, and span 0.55 eV, or 30% of the largest. HSE06, screened hybrid, r²SCAN+rVV10 and rev-vdW-DF2 agree on its charge at mid-gap. From the vacuum, the 4 functionals' (+1/0) levels span 0.37 eV, or 16% of HSE06's gap. From the vacuum, the 4 functionals' (0/-1) levels span 0.18 eV, or 8% of HSE06's gap.", "states": [{"charge": 1, "method": "HSE06", "net_spin_μB": 0, "structure": "One Ge lies 0.08 Å inwards from a site of In, with 3 Se at 2.43 Å and 1 In at 2.73 Å.", "Bader_charges_e": ["Ge +0.65"], "one_electron_levels_in_the_gap_eV": {"HSE06": [], "r²SCAN+rVV10 with spin–orbit coupling": ["1.86 (×2): empty"]}, "charge_correction_eV": 0.68, "nearest_atoms": ["Ge 0.00 0.00 1.25", "Se 1.85 -1.06 2.41", "Se -1.85 -1.07 2.41", "Se 0.00 2.13 2.41", "In 0.00 0.00 -1.48", "In -2.08 3.49 1.32", "In 2.09 3.49 1.32", "In 1.98 -3.55 1.32", "In -4.06 0.06 1.32", "In -1.98 -3.55 1.32", "In 4.07 0.06 1.32"]}, {"charge": 0, "method": "HSE06", "net_spin_μB": 1, "structure": "One Ge lies 0.09 Å outwards from a site of In, with 3 Se at 2.54 Å and 1 In at 2.86 Å.", "largest_moments_μB": ["In 0.16", "Ge 0.12", "Se 0.11", "Se 0.11", "Se 0.10", "Se 0.07", "Se 0.06"], "Bader_charges_e": ["Ge +0.58"], "one_electron_levels_in_the_gap_eV": {"HSE06": ["1.64: up, filled, 58% on Se, 27% on In, 15% on Ge", "2.14: down, empty, 57% on Se, 35% on In, 8% on Ge"], "r²SCAN+rVV10 with spin–orbit coupling": ["1.41: filled", "1.84: empty"]}, "nearest_atoms": ["Ge 0.00 0.00 1.47", "Se -1.97 -1.14 2.59", "Se -0.01 2.28 2.60", "Se 1.97 -1.15 2.60", "In -0.02 0.00 -1.39", "In 4.03 0.01 1.37", "In 2.02 3.49 1.37", "In -4.04 0.01 1.36", "In -2.01 -3.50 1.36", "In -2.04 3.49 1.37", "In 2.00 -3.51 1.37"]}, {"charge": -1, "method": "HSE06", "net_spin_μB": 0, "structure": "One Ge lies 0.07 Å outwards and 0.19 Å sideways from a site of In, with 2 Se at 2.55 Å and 1 In at 2.85 Å. From it, that site's other neighbours are 1 Se at 2.98 Å. The sheet bends by 0.2 Å across the cell.", "Bader_charges_e": ["Ge +0.55"], "one_electron_levels_in_the_gap_eV": {"HSE06": ["0.04: filled, 66% on Se, 33% on In", "0.08: filled, 66% on Se, 34% on In", "0.13: filled, 67% on Se, 33% on In", "1.30: filled, 56% on Se, 29% on In, 16% on Ge"], "r²SCAN+rVV10 with spin–orbit coupling": ["0.04 (×2): filled", "0.07 (×2): filled", "0.13 (×2): filled", "1.26 (×2): filled"]}, "charge_correction_eV": 0.68, "nearest_atoms": ["Ge 0.00 0.00 1.49", "Se -1.90 -1.35 2.54", "Se 1.90 -1.35 2.54", "In 0.00 -0.61 -1.29", "Se 0.00 2.47 3.15", "In 1.92 3.33 1.63", "In -1.92 3.33 1.63", "In 3.96 -0.18 1.34", "In -3.96 -0.18 1.34", "In 1.98 -3.64 1.23", "In -1.98 -3.64 1.23"]}], "run_times": ["r²SCAN+rVV10 single point in our DFT code (36 atoms): 12 s on 4 vCPUs (AMD EPYC).", "r²SCAN+rVV10 rough relaxations of the search, up to eight in turn, in our DFT code, 15 runs (36 atoms): 33 to 3,227 s each on 4 vCPUs (AMD EPYC, Intel Xeon).", "relaxations with a learned potential, and not DFT (36 atoms): 3 s on one shared H100.", "relaxations with the learned potential PET-MAD, and not DFT (36 atoms): 46 s on 16 vCPUs (Intel Xeon).", "r²SCAN+rVV10 single point in our DFT code, 5 runs (144 atoms): 79 to 255 s each on 16 vCPUs (AMD EPYC).", "r²SCAN+rVV10 relaxation in our DFT code, 6 runs (144 atoms): 160 to 546 s each on 16 vCPUs (AMD EPYC, Intel Xeon).", "r²SCAN+rVV10 relaxation in our DFT code, in which at least one calculation stopped for want of memory, 3 runs (144 atoms): 340 to 904 s each on 16 vCPUs (AMD EPYC, Intel Xeon).", "r²SCAN+rVV10 relaxation in our DFT code, 2 runs (144 atoms): 215 to 366 s each on 60 vCPUs (Intel Xeon).", "HSE06 single point in our DFT code (144 atoms): 15 s on one H200.", "HSE06 relaxation in our DFT code, 6 runs (144 atoms): 14 to 31 s each on one H200.", "HSE06 relaxation in our DFT code, 3 runs (144 atoms): 23 to 27 s each on one H100.", "r²SCAN+rVV10 relaxation in our DFT code (144 atoms): 31 s on one H100.", "HSE06 search for a lower electronic state in our DFT code, 3 runs (144 atoms): 44 to 55 s each on one H200.", "r²SCAN+rVV10 search for a lower electronic state in our DFT code, 2 runs (144 atoms): 277 to 630 s each on 16 vCPUs (AMD EPYC).", "screened hybrid single point in our DFT code (144 atoms): 53 s on one H200.", "screened hybrid single point with a search for a lower electronic state in our DFT code, 3 runs (144 atoms): 70 to 166 s each on one H200.", "rev-vdW-DF2 single point in our DFT code (144 atoms): 48 s on 16 vCPUs (AMD EPYC).", "rev-vdW-DF2 relaxation with a search for a lower electronic state in our DFT code, 3 runs (144 atoms): 127 to 653 s each on 16 vCPUs (AMD EPYC).", "r²SCAN+rVV10 spin–orbit single point in our DFT code (144 atoms): 18 s on one H200.", "r²SCAN+rVV10 spin–orbit single point with a search for a lower electronic state in our DFT code, 3 runs (144 atoms): 16 to 46 s each on one H200.", "r²SCAN+rVV10 search for a lower electronic state in our DFT code, in which at least one calculation stopped for want of memory (144 atoms): 235 s on 16 vCPUs (AMD EPYC).", "r²SCAN+rVV10 search for a lower electronic state in our DFT code (144 atoms): 19 s on one H100."]}